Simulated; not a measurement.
{"material": "amorphous Co₄₂Fe₃₉B₁₉", "nominal_atomic_percent": {"B": 19.0, "Co": 42.0, "Fe": 39.0}, "how_its_cells_were_made": "The learned potential PET-OMat-S 1.0 cooled 4 melts of about 100 atoms (starting temperature 2600 to 2800 K) at 71 to 78 K/ps, with its pressure corrected to DFT's, to 45% of their starting temperature, and then to 300 K in a few ps. VASP, in r²SCAN at one k-point, with collinear spin from a ferromagnetic start, then relaxed each glass's atoms and volume at 0 K. So fast a quench leaves more disorder than a real glass has, and the composition may really crystallise or unmix.", "cell": "Number 1 of 4. One cell's values scatter about the glass's.", "atoms_in_the_cell": {"B": 19, "Co": 41, "Fe": 38}, "structure": {"method": "A learned potential's quench, relaxed in r²SCAN by VASP.", "cubic_cell_side_angstrom": 9.992, "positions_angstrom": {"B": [[3.31, 6.42, 0.35], [9.89, 0.87, 0.74], [5.52, 3.08, 7.14], [3.35, 2.94, 4.87], [6.52, 3.86, 4.89], [9.73, 4.12, 1.16], [9.24, 8.96, 4.02], [2.73, 1.51, 7.98], [6.77, 5.67, 5.45], [4.75, 4.7, 7.68], [9.98, 5.75, 5.41], [8.48, 7.88, 0.1], [8.26, 4.07, 8.8], [5.57, 1.25, 3.29], [1.53, 4.24, 7.57], [9.69, 2.85, 5.48], [3.98, 5.32, 3.54], [1.37, 8.53, 8.73], [6.38, 3.89, 2.1]], "Co": [[0.95, 2.13, 7.02], [3.09, 5.67, 6.68], [4.88, 3.47, 3.46], [3.53, 1.36, 3.42], [7.12, 8.39, 8.1], [2.44, 3.96, 3.27], [4.69, 7.37, 1.5], [7.66, 2.44, 5.96], [0.27, 8.82, 0.61], [5.23, 6.02, 9.36], [8.14, 2.49, 1.09], [2.95, 9.54, 8.01], [0.91, 9.51, 6.84], [2.0, 2.92, 9.2], [1.39, 6.82, 9.8], [7.04, 6.37, 1.26], [7.25, 2.33, 8.35], [7.22, 2.52, 3.46], [2.64, 6.41, 2.28], [6.09, 0.85, 9.7], [2.81, 8.61, 0.49], [4.66, 9.86, 1.76], [3.6, 0.94, 9.89], [9.45, 8.08, 8.36], [4.88, 9.63, 4.54], [9.52, 6.32, 1.14], [0.44, 7.62, 5.09], [3.05, 0.9, 5.92], [3.22, 8.62, 3.17], [0.26, 4.85, 9.17], [1.71, 4.7, 1.04], [6.85, 4.58, 7.28], [8.37, 6.48, 6.52], [0.85, 2.44, 1.4], [6.23, 8.18, 2.99], [4.85, 8.87, 9.15], [5.46, 2.24, 1.46], [0.36, 5.45, 3.26], [1.17, 0.61, 9.18], [7.28, 0.17, 4.25], [8.35, 0.1, 9.77]], "Fe": [[1.45, 2.0, 4.49], [3.32, 3.2, 6.93], [6.54, 8.51, 0.51], [9.38, 4.2, 7.09], [9.72, 3.09, 3.31], [5.29, 1.96, 5.32], [4.78, 4.64, 5.54], [5.65, 6.62, 7.11], [3.16, 2.69, 1.37], [7.98, 6.13, 8.91], [8.71, 8.76, 6.11], [9.0, 0.77, 7.61], [6.68, 4.21, 0.08], [4.83, 1.17, 7.7], [6.12, 5.67, 3.44], [9.61, 2.52, 9.24], [4.51, 4.85, 1.42], [4.83, 8.86, 6.71], [8.4, 6.82, 3.91], [8.44, 4.49, 4.86], [7.04, 0.49, 1.93], [9.34, 0.89, 5.15], [1.27, 4.18, 5.5], [6.77, 0.28, 6.65], [8.22, 4.68, 2.38], [6.63, 7.92, 5.29], [8.39, 8.49, 2.13], [9.47, 0.64, 2.73], [0.9, 6.46, 7.29], [1.93, 0.37, 1.87], [2.24, 6.19, 4.55], [4.48, 7.06, 4.66], [1.4, 9.67, 4.3], [0.81, 7.89, 2.68], [3.25, 7.29, 8.29], [4.69, 3.14, 9.19], [2.69, 8.22, 5.89], [2.98, 4.94, 8.97]]}}, "density": {"method": "The volume that VASP's r²SCAN gave after the learned potential's quench.", "known_error": "Against 31 measured amorphous metals it was 3% high on average, and its root-mean-square error in a change was 9%.", "g_per_cm3": 7.9}}